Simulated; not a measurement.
{"formula": "Nb3Mo3Si2", "space_group": "R32", "property": "electric field gradients and quadrupole couplings", "method": {"name": "r²SCAN", "program": "dft", "known_error": "In our tests on 74 crystals, 83 quadrupole couplings of various elements lay typically 10% from the measured ones, and within 25% four times in five, though small ones can be far off."}, "notes": ["The gradients are for atoms at rest. Vzz is the tensor's principal value of largest size. A coupling is the size of eQVzz/h, for the isotope's tabulated quadrupole moment Q (Stone, IAEA, INDC(NDS)-0833, 2021)."], "caution": "Some of these results are doubtful; see the notes after them.", "structure": {"cell": {"a": 7.047, "c": 8.645}, "sites": [["Nb", "9d", 0.2516, 0, 0], ["Mo", "9e", 0.7514, 0, 0.5], ["Si", "6c", 0, 0, 0.2499]], "relaxed_in": "r²SCAN", "starting_structure": "a guess, made by putting other elements into another crystal's structure, and relaxing or resizing it with learned potentials"}, "values": {"sites": {"Nb": {"Vzz_1e21_V_per_m2": 6.95, "asymmetry": 0.04, "Vzz_axis": "towards a neighbouring Mo", "isotope": "93Nb", "quadrupole_coupling_size_MHz": 53.8, "highest_NQR_line_MHz": 8.97}, "Mo": {"Vzz_1e21_V_per_m2": 10.5, "asymmetry": 0.02, "isotope": "95Mo", "quadrupole_coupling_size_MHz": 5.57, "highest_NQR_line_MHz": 1.67}, "Si": {"Vzz_1e21_V_per_m2": 0.04, "asymmetry": 0.0}}}, "ground_state": {"method": "r²SCAN", "program": "dft", "energy_above_hull_meV_per_atom": 39, "magnetic_order": "none"}, "notes_on_the_results": {"notes": ["Among the atoms of Nb, Vzz lies along 3 different directions.", "By Löwdin's projections, Nb's d orbitals hold 4.39 electrons, and dxy + dx²−y² − (dxz + dyz)/2 − dz² is +0.05, with z along the axis of Vzz. These counts move charge from anions to cations, so they compare only between sites with like neighbours, and to about 0.03 electron. A positive imbalance makes Vzz more positive, but uneven p orbitals, which aren't counted, often outweigh it.", "At Mo and Si, a coarser mesh of k-points may change the gradient by up to a quarter, or by 0.04 × 10²¹ V/m² where it is small."]}, "run_times": {"this_property": ["r²SCAN single point with electric field gradients (8 atoms, 3,456 k-points): 21 s on 16 vCPUs (AMD EPYC).", "r²SCAN single point with electric field gradients (8 atoms, 1,458 k-points): 32 s on 4 vCPUs (AMD EPYC).", "r²SCAN single point (8 atoms, 686 k-points): 27 s on 4 vCPUs (AMD EPYC).", "Together these used 9.5 vCPU-minutes."]}}